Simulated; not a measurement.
{"formula": "Sc4CuZnAl2", "space_group": "R-3m", "property": "Bader charges", "method": {"name": "r²SCAN, with Bader's analysis of the density", "program": "our DFT code", "known_error": "In our tests on over 100 crystals, our DFT code's and VASP's mean charges of an element differed by 0.01 e in the median, and by about 0.3 e at most, in perchlorates, where our DFT code's match a calculation with all the electrons."}, "notes": ["A Bader charge is not an oxidation state: in a salt it's usually smaller, and in an alloy it also counts how the atoms share the space.", "Our own script averages the atoms' charges, and gives any maximum of the density on a bond between two like atoms of a non-metal or metalloid to those atoms.", "Electrons between the atoms, as in an electride, count as an atom's unless the density has a maximum there."], "values": {"mean_charges_e": {"Sc": 1.4, "Cu": -1.38, "Zn": -1.16, "Al": -1.53}, "mean_basin_volumes_Å3": {"Sc": 12.3, "Cu": 22.8, "Zn": 23.0, "Al": 27.2}}, "structure": {"cell": {"a": 4.731, "c": 23.17}, "sites": [["Sc", "6c", 0, 0, 0.1232], ["Sc", "6c", 0, 0, 0.3734], ["Cu", "3a", 0, 0, 0], ["Zn", "3b", 0, 0, 0.5], ["Al", "6c", 0, 0, 0.2491]], "relaxed_in": "r²SCAN", "starting_structure": "a calculated one from the Alexandria database"}, "ground_state": {"method": "r²SCAN", "program": "our DFT code", "energy_above_hull_meV_per_atom": 30, "magnetic_order": "none"}, "run_times": {"this_property": ["Our DFT code, r²SCAN single point with Bader charges (8 atoms, 784 k-points): 18 s on 4 vCPUs (AMD EPYC)."]}}